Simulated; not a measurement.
{"formula": "C11H14BrNO2", "space_group": "P-1", "property": "Bader charges", "method": {"name": "r²SCAN+rVV10, with Bader's analysis of the density", "program": "our DFT code", "known_error": "In our tests on over 100 crystals, our DFT code's and VASP's mean charges of an element differed by 0.01 e in the median, and by about 0.3 e at most, in perchlorates, where our DFT code's match a calculation with all the electrons."}, "notes": ["Sites are numbered by element in the order of the structure's list, and are given only where an element's atoms differ by 0.05 e or more.", "A Bader charge is not an oxidation state: in a salt it's usually smaller, and in an alloy it also counts how the atoms share the space.", "Our own script averages the atoms' charges, and gives any maximum of the density on a bond between two like atoms of a non-metal or metalloid to those atoms.", "The remaining notes are on the crystal's structure and ground state.", "In a crystal of molecules, the gap in r²SCAN+rVV10 was typically 35 to 45% narrower than by G₀W₀ in our tests."], "values": {"mean_charges_e": {"C": 0.2, "H": 0.12, "O": -1.23, "N": -1.28, "Br": -0.09}, "charges_of_unlike_sites_e": {"C1": -0.03, "C2": 0.0, "C3": -0.12, "C4": 0.0, "C5": -0.03, "C6": 0.4, "C7": -0.02, "C8": 1.52, "C9": -0.03, "C10": -0.02, "C11": 0.51, "H1": 0.07, "H2": 0.47, "H3": 0.02, "H4": 0.04, "H5": 0.13, "H6": 0.01, "H7": 0.01, "H8": 0.64, "H9": 0.01, "H10": 0.08, "H11": 0.02, "H12": 0.04, "H13": 0.08, "H14": 0.04}, "mean_basin_volumes_Å3": {"C": 9.3, "H": 5.8, "O": 16.1, "N": 12.2, "Br": 36.5}}, "structure": {"cell": {"a": 7.192, "b": 8.332, "c": 9.55, "alpha": 76.55, "beta": 77.13, "gamma": 79.41}, "sites": [["C", "2i", 0.0128, 0.2113, 0.0459], ["C", "2i", 0.0182, 0.6375, 0.3225], ["C", "2i", 0.0402, 0.246, 0.5885], ["C", "2i", 0.0776, 0.784, 0.4966], ["C", "2i", 0.2056, 0.5522, 0.3134], ["C", "2i", 0.2029, 0.2386, 0.0766], ["C", "2i", 0.2639, 0.6993, 0.4864], ["C", "2i", 0.282, 0.4204, 0.2234], ["C", "2i", 0.303, 0.0736, 0.1523], ["C", "2i", 0.3285, 0.5869, 0.3935], ["C", "2i", 0.3358, 0.3034, 0.9327], ["H", "2i", 0.0263, 0.8715, 0.5692], ["H", "2i", 0.0165, 0.4219, 0.181], ["H", "2i", 0.042, 0.1276, -0.0312], ["H", "2i", 0.0675, 0.6716, 1.0005], ["H", "2i", 0.083, 0.3854, 0.7369], ["H", "2i", 0.078, 0.8449, 0.8532], ["H", "2i", 0.2138, 0.0259, 0.2569], ["H", "2i", 0.3532, 0.5325, 0.8292], ["H", "2i", 0.3244, -0.0184, 0.0832], ["H", "2i", 0.3582, 0.723, 0.5512], ["H", "2i", 0.3611, 0.2102, 0.8635], ["H", "2i", 0.442, 0.0872, 0.1725], ["H", "2i", 0.4747, 0.5236, 0.3828], ["H", "2i", 0.474, 0.3158, 0.956], ["O", "2i", 0.2524, 0.4593, 0.859], ["O", "2i", 0.4563, 0.3643, 0.2032], ["N", "2i", 0.1543, 0.3636, 0.1707], ["Br", "2i", 0.2911, 0.1219, 0.5843]], "relaxed_in": "r²SCAN+rVV10", "starting_structure": "a measured one from the Crystallography Open Database"}, "ground_state": {"method": "r²SCAN+rVV10", "program": "our DFT code", "energy_above_hull_meV_per_atom": 188, "magnetic_order": "none"}, "notes_on_the_results": {"notes": ["The remaining notes are on the crystal's structure and ground state.", "Its volume ends 7% smaller than in the measured structure from which it began. The calculation leaves out thermal and zero-point expansion."]}, "run_times": {"this_property": ["Our DFT code, r²SCAN+rVV10 single point with Bader charges (58 atoms, 90 k-points): 33 s on 16 vCPUs (AMD EPYC)."]}}